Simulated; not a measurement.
{"film": "Cu", "face": "Cu(111)", "precursor": "Cu(acac)2", "co_reactants": ["AlH3(N(CH3)3)"], "abbreviations": {"Hacac": "acetylacetone (enol), C5H8O2", "acac": "acetylacetonate, C5H7O2"}, "about": "A calculated cycle of thermal atomic layer deposition (ALD), in growth on one face of the film itself, so it says nothing of nucleation on another material. Its values are calculated, and use a measurement only where they say so. The precursor and the process may never have been tried, and volatility wasn't calculated. * marks an adsorbed species, (g) a gas and (s) a solid. Formulas show which atoms are joined, and no multiple bonds.", "caveat": "In rev-vdW-DF2's tests of this slab with Cl, CO and an adatom, a finer k-mesh than the energies' moved an energy of adsorption by up to 0.02 eV (1.4%), a wider cell (where the site was the same) by 0.03 eV (2.2%), and more held layers by 0.04 eV (3.0%), where the percentages are of those energies' mean size.", "series": ["Thermal ALD on Cu(111) with AlH3(N(CH3)3), in which the metal's precursor changes", "Thermal ALD on Cu(111) from Cu(acac)2, in which the co-reactant changes", "Thermal ALD from Cu(acac)2 and AlH3(N(CH3)3), in which the film or its face changes"], "conditions": "Cu(acac)2 at 10 Pa for 2 s, then AlH3(N(CH3)3) at 100 Pa for 10 s, each followed by 5 s in vacuum.", "method": {"slab": "The slab was cut from the crystal at rev-vdW-DF2's lattice (a = 3.608 Å), and is 6.2 Å thick, with its lowest 50% of atoms held.", "dft": "Plane-wave PAW DFT in our DFT code. Each adsorbed fragment and each step was calculated alone on a slab about 11 to 14 Å wide. Learned potentials proposed poses and paths, and rev-vdW-DF2 gave the structures and the adsorbates' harmonic vibrations. r²SCAN+rVV10, optB88-vdW and RPBE are single points on those. optB88-vdW is close kin to rev-vdW-DF2, so their agreement shows little. RPBE has no dispersion, and can leave a molecule unbound on those structures, which acts as a false barrier to its landing, so its kinetics means little for bulky precursors.", "network": "The steps were listed by rule: the loss of each ligand, the scissions of small fragments, chosen transfers of H and of ligands, and the ways to volatile products. A step outside that list may be faster. A metal complex or silane that any of our cycles doses is taken only in the pose in which it lands, even where a step makes it on the face. Some have a form that is lower by 0.2 to about 2 eV, so such a step can be far too slow. A larger ligand breaks down only by the one or two routes that a rough search with the learned potential PET-MAD found easiest, and takes H in one order. That choice matters: for one Ru precursor, adding other cycles' carbon fragments cut the growth 7 to 600 times, and the precursor's own deposition thousands of times. The co-reactant by itself runs on all this cycle's steps, which depend on the precursor's ligands, so its own deposit, and whether growth counts as self-limited, can differ greatly between cycles on one face.", "rates": "Harmonic transition-state theory, on the adsorbates' own modes less a saddle's lowest, with those under 50 cm⁻¹ raised to that, and ideal gases with their full entropy. There's no tunnelling, and equivalent paths count once. Diffusion and a molecule's landing in its adsorbed state are assumed to have no barrier. An atom joins or leaves a solid, with no barrier, as a bare adatom. On a flat face a lone one usually lies well above the solid, so the last ligand may leave more easily at a real step or island. A metal atom can also do so with one of the face's O, as at a kink, and in a further run with one halogen. Either can give etching, which may or may not be real. Where DFT's layers of a compound film's own elements, or of Al or Zn, gather into islands, atoms also pass straight between those and the solids, which can speed etching as well as growth, though a step's values are a lone adatom's. Other atoms first have to leave theirs.", "simulation": "Our own mean-field rate equations, with 15 sites a nm² and nothing fitted to measurements, ran from the clean face for up to 100 cycles. Residues can go on building up for thousands, so even a growth that isn't marked as still changing may later fall, or stop. By-products never return, one with a metal, Si or B but no C or H leaves no faster than its vapour pressure in that functional allows (where it isn't also a reactant, and the calculated solids and 100 Pa of O2 can make it up; RPBE's is often many powers of ten above the others', and can give false etching), and the face keeps its structure. In a cycle, residues stay on top and block the face, and a solid that their chemical potentials favour is only noted. The precursor was also run by itself, on the steps that all its cycles on this face share, and once more with its metal's carbides, nitrides, oxides and phosphides free to grow and one atomic layer of the film within reach. Any carbon of its own can also become graphite, with no barrier, in a third such run, and in no other. In those three its own O, and its N except on a nitride, are crowded as its other fragments are. No other solid has a surface of its own, so the model can miss the growth of an oxide that ends a real window. The cycles ended sooner only where they repeated exactly, or were very slow to integrate. Any others are marked as still changing if their deposit varied by over 5% plus 0.005 atoms a nm² in the last 30, unless they swing. A swing's mean can depend on the time steps. Bare foreign adatoms that are under 1e-20 a site name no solid, unless the face also holds islands of them, or bare carbon chains.", "crowding": "A fragment's binding weakens as in DFT's layers of it, or of one with the same two or more atoms other than H, and steeply beyond the densest, which a small cell can make too sharp for a large ligand. Any other, and NH3, is raised by the layer's spreading pressure times its van der Waals footprint, and if it's volatile by at most its binding. Any attraction in DFT's layers is left out, unless single atoms gather into islands. A gas with a calculated vapour pressure counts as volatile above 1e-4 Pa, a sharp switch that can itself start or stop the growth. Only this cycle's own layers lend their curves, so another cycle on this face may crowd the same fragment differently. A molecule that may lie on top of the layer takes almost no room, so one that evaporates slowly can pile up past a layer. A metal complex's saddle is raised as its reactants are, and any other by the mean of its two sides. There are no hydrogen bonds between unlike species, so NH3 and H2O are hindered too much. In 5678 of our rev-vdW-DF2 calculations of a fragment or a saddle in a layer of another, made after this rule was chosen, the mean rise was 0.52 eV, and 0.80 eV by this rule, whose mean error was 0.50 eV (77% of the rises' mean size). 40% of those layers were of O, CO, Cl or F, and 75% on pure metals. A full layer can jam, since a step's products need their whole size in it, which can give a false lack of growth. Growth can be very sensitive to those sizes: making one residue 7% smaller cut one cycle's a hundredfold, and giving fragments that differ only in H their own sizes, in place of one, moved some onsets by over 200 K, in several functionals alike. The model also assumes that H crowds only H, that bare metal atoms crowd only each other, that a co-reactant's own O, N, halogen, Si, B, Al or Zn species crowd only each other (but for O beside a halide or oxide precursor), and that all the rest crowd each other. In DFT's layers those groups do crowd each other. The assumption stands in for a real layer's defects and for reactions on top of it, so the groups' amounts can add up to more than a real face holds. One further run has a single group. Where a layer was calculated in two cells, and its lone fragment binds more strongly in the wider one than in the narrower, that gain is left out, as is any smaller repulsion. Once off its Al, the alane's amine is crowded with the precursor's residues, on its own layer's curve, but is raised by at most its binding."}, "checks_against_measurements": ["This model missed our pass mark against published processes (70% of each outcome right, and temperatures within 50 K, better than guessing their median and 75% in order). So did an earlier version, whose cases guided its changes. It ran at its own doses, on flat faces, and is fitted to no case, but wasn't built blind to any. Growth counted, self-limited or not, at any temperature that the paper tried, unless one foreign solid stayed favoured. The figures are rev-vdW-DF2's. Its new cases are too few for a pass. Of 6 processes that grew the metal, it grew it in 3, but all of those are just old cases with one more dose. In 6 that grew an oxide or a nitride, it grew no metal, but nothing else either. For 7 precursors, its temperatures of decomposition were a mean 219 K from the published ones (42% of the absolute temperature; +162 K with its sign), or 120 K (23%; +40 K) if their carbon can become graphite, against 85 K for guessing their median. Many of the published ones are only upper bounds, and one is disputed. On the old cases, which are no test of the changes, it grew the metal in 19 of the 24 that did (RPBE in 4, and rev-vdW-DF2 in 2 if every adsorbate crowds every other), and wrongly in 3 of the 11 that didn't. It was off by 78 K (16%; +58 K) in 18 lowest reported temperatures of growth, against 47 K for guessing, and by 267 K (50%; +255 K) in 8 of decomposition, or 126 K (24%; +37 K) with graphite, against 86 K. Temperatures outside 50 to 650 °C count as those ends, and without graphite 9 of the 15 precursors didn't decompose below 650 °C. Most of the processes that grew the metal burn the ligands of Ru, Rh or Ir, and none confirms the model's growth from a chloride, or of a silicide or an aluminide.", "The model also missed our pass mark on published processes for Co, Cu, Ni, Pt, W and four nitrides, with no silicide or aluminide among them. They were listed beforehand, but the model was then changed after runs on closely related cycles, and a few weren't calculated. In rev-vdW-DF2 it grew the metal in 13 of 15 that did (7 if every adsorbate crowds every other, and 4 in RPBE), though two of those were only a Cu precursor's own decomposition. The count stayed at 13 until more of nitrogen's steps were added, which made it 14, but that came after these results had been seen, so the gain is no test. It grew the metal in just 2 of 12 more that had been set aside as poorer tests. It grew a conducting nitride in 2 of 10 that did, and only from 450 °C. Of 28 that gave an oxide, another nitride or nothing, it wrongly grew the conductor in 11 (4 with that crowding), and nothing in 14. With O₂ or O₃ as the only co-reactant, all 12 processes of Co, Cu, Ni and W really gave oxides, but it gave the metal in 7. It was off by a mean 122 K (23% of the absolute temperature; +89 K with its sign) in 11 lowest reported temperatures of growth, most of all on the nitrides, against 79 K for guessing their median. In 11 temperatures of decomposition, many only bounds and none on Cu or Ni, it was off by 264 K (51%; +264 K), or 135 K (26%; +84 K) with graphite, against 66 K. Those figures count as 650 °C the 2 that didn't grow below that, and the 7 that didn't decompose (1 with graphite).", "Against the tabulated enthalpies of 26 whole reactions of 12 precursors (halides, carbonyls and RuO₄), for each molecule of precursor, the mean absolute error was 1.57 eV (47% of the mean size) in rev-vdW-DF2, 1.59 (47%) in r²SCAN+rVV10, 1.94 (57%) in optB88-vdW and 1.76 (52%) in RPBE. Every one was too far uphill in every method, so the methods' spread doesn't show this error. VASP repeated three of them in all but RPBE, and was a further 0.05 to 0.36 eV uphill (2% to 13% of the error). In rev-vdW-DF2, 93 differences between them of over 0.3 eV (5.1 on average) were 15% off, and 95% had the right sign. So rev-vdW-DF2 missed our pass mark (0.5 eV and 15%). For 3 that burn two precursors' ligands, the mean absolute error was 5.53 eV (8.9% of the mean size) in rev-vdW-DF2, 4.46 (7.1%) in r²SCAN+rVV10, 5.67 (9.1%) in optB88-vdW and 4.88 (7.8%) in RPBE. So rev-vdW-DF2 missed our pass mark (the same).", "Against 15 barriers of small molecules on Ru, Rh, Ir and NiAl, derived from measurements (three are those of functionals that match molecular beams, one of them RPBE), the mean absolute error was 0.41 eV (46% of the mean size) in rev-vdW-DF2, 0.50 (55%) in r²SCAN+rVV10, 0.35 (39%) in optB88-vdW and 0.16 (18%) in RPBE. On average rev-vdW-DF2 put the 7 from the gas 0.56 eV (77%) too low, the 5 splittings on the surface 0.29 eV (31%) too low and the 3 recombinations 0.28 eV (22%) too high. In rev-vdW-DF2, 29 differences between them of over 0.2 eV (0.87 on average) were 58% off, and 86% had the right sign. So rev-vdW-DF2 missed our pass mark (0.2 eV and 25%, with differences under 50% off and 85% right in sign). RPBE met it. Trends between faces are barely tested. No measured case had a halogen, a precursor or a large ligand, or was on Mo or a silicide.", "Against 9 binding energies of H, O and small molecules on Ru, Rh and Ir, derived from measurements, the mean absolute error was 0.33 eV (29% of the mean size) in rev-vdW-DF2, 0.49 (43%) in r²SCAN+rVV10, 0.33 (29%) in optB88-vdW and 0.29 (25%) in RPBE. In rev-vdW-DF2, all of them were too strong. RPBE's error is mostly that of NH₃ and two alkanes, which it binds too weakly or not at all. In rev-vdW-DF2, 7 differences between them of over 0.2 eV (0.61 on average) were 25% off, and 100% had the right sign. So rev-vdW-DF2 missed our pass mark (0.2 eV and 25%, with differences under 50% off and 85% right in sign). Trends between faces are barely tested. No measured case had a halogen, a precursor or a large ligand, or was on Mo or a compound."], "this_network": {"fragments": 96, "steps": {"with a saddle": 143, "with an estimated top": 2}, "layers": 19}, "how_steps_are_given": "Each functional's list is the reaction energy and the barrier (electronic, in eV), and log10 of the rate constant per second at 200, 300 and 400 °C. All are for the bare face, and count from reactants that lie apart, so crowding changes them. A rate is the constant times each reactant's coverage, and a landing's is for one site at its dose's pressure. The bonds and the prefactor are rev-vdW-DF2's, and the prefactor goes with the electronic barrier at 300 °C. The lists of fastest steps rank only scissions, chosen transfers and desorption, and not additions or most other reverse steps, which may be faster.", "cycle": {"simulation": "rev-vdW-DF2's at 50 °C", "outcome": "the cycles deposit an excess of the co-reactant's metal, off the film's composition, with solid CuAl favoured; the co-reactant by itself, from the clean face, goes on depositing its own metal", "its last cycle's balance for each Cu atom, to two figures, without traces but with side reactions, which an endless supply of gas can make huge": "Cu(acac)2(g) + 4600 AlH3(N(CH3)3)(g) → 4600 Al(s) + Cu(s) + 1.2 AlH2(acac)(g) + 0.76 Hacac(g) + 4600 N(CH3)3(g) + 7000 H2(g)", "route": "One closed route along that cycle's net flows, for one unit of Cu. Others run beside it, so its net reaction needn't be the balance.", "net": {"reaction": "Cu(acac)2(g) + 2 AlH3(N(CH3)3)(g) → Cu(s) + 2 AlH2(acac)(g) + 2 N(CH3)3(g) + H2(g)", "electronic energy, and free energy at 200, 300 and 400 °C with each gas at 1 bar, in eV": {"rev-vdW-DF2": [-3.36, -4.78, -5.05, -5.32], "r²SCAN+rVV10": [-3.17, -4.59, -4.86, -5.13], "optB88-vdW": [-3.29, -4.71, -4.98, -5.24], "RPBE": [-3.46, -4.88, -5.15, -5.42]}, "agreement": "The functionals agree on the sign at 300 °C, where they differ by up to 0.29 eV, or 6% of its mean size.", "by_other_methods": {"about": "Enthalpy at 298 K, partly from measurement. The gases and the solid's free atoms are in each method, in Gaussians, with rev-vdW-DF2's vibrations. The atoms condense by their elements' measured enthalpies of sublimation (CRC Handbook, 2000), and a compound forms from its elements in rev-vdW-DF2. It has no spin–orbit coupling, whose lowering of a heavy atom would put deposition further downhill. No rate or simulation uses it. Against the tabulated enthalpies of 12 reductions of gaseous halides and oxides by H₂, the mean absolute error was 0.46 eV (20% of the mean size) in ωB97M-V, 0.55 (23%) in ωB97M(2) and 0.35 (15%) in CCSD(T). So ωB97M-V missed our pass mark (0.5 eV and 15%). On the 26 reactions by which the slabs' methods were checked, the mean absolute error was 0.72 eV (21% of the mean size) in ωB97M-V, 0.85 (25%) in ωB97M(2) and 0.32 (9.4%) in CCSD(T). On the 3 that burn ligands, the mean absolute error was 1.68 eV (2.7% of the mean size) in ωB97M-V, 1.68 (2.7%) in ωB97M(2) and 0.32 (2.1%) in CCSD(T) (on the 1 that gave a value). No scored case had Rh or Ir.", "enthalpy_at_25_°C_eV": {"ωB97M-V": -3.19, "ωB97M(2)": -3.2}}}, "doses": [{"dose": "Cu(acac)2", "sum": "Cu(acac)2(g) + 2 AlH* + 2 H* → Cu(s) + 2 AlH2(acac)(g)", "steps": [{"step": "Cu(acac)2(g) → Cu(acac)2*", "rev-vdW-DF2": [-1.55, 0.0, 3.7, 3.7, 3.6], "r²SCAN+rVV10": [-2.0, 0.0, 3.7, 3.7, 3.6], "optB88-vdW": [-1.8, 0.0, 3.7, 3.7, 3.6], "RPBE": [0.94, 0.94, -11.4, -9.6, -8.2]}, {"step": "Cu(acac)2* → Cu(acac)* + acac*", "rev-vdW-DF2": [-0.04, 0.1, 11.4, 11.6, 11.7], "r²SCAN+rVV10": [-0.05, 0.1, 11.4, 11.6, 11.8], "optB88-vdW": [0.02, 0.11, 11.3, 11.5, 11.7], "RPBE": [-0.54, 0.0, 13.0, 13.1, 13.1], "bonds_at_the_saddle": "Cu–O 2.41 Å", "log10_prefactor": 12.5}, {"step": "Cu(acac)* → Cu* + acac*", "rev-vdW-DF2": [0.57, 0.67, 5.7, 7.0, 7.8], "r²SCAN+rVV10": [0.52, 0.65, 5.9, 7.1, 7.9], "optB88-vdW": [0.53, 0.62, 6.3, 7.4, 8.2], "RPBE": [0.96, 1.08, 1.3, 3.3, 4.7], "bonds_at_the_saddle": "Cu–O 2.54 Å", "log10_prefactor": 12.8}, {"step": "AlH* + acac* → AlH(acac)*", "times": "2", "rev-vdW-DF2": [-2.05, 0.05, 12.1, 12.1, 12.2], "r²SCAN+rVV10": [-1.96, 0.09, 11.6, 11.8, 11.9], "optB88-vdW": [-2.04, 0.03, 12.3, 12.3, 12.3], "RPBE": [-2.3, 0.12, 11.3, 11.5, 11.7], "bonds_at_the_saddle": "Al–O 3.46 Å", "log10_prefactor": 12.5}, {"step": "AlH(acac)* + H* → AlH2(acac)*", "times": "2", "note": "In DFT further bonds parted beyond its top.", "rev-vdW-DF2": [0.27, 0.44, 9.5, 10.2, 10.7], "r²SCAN+rVV10": [0.28, 0.45, 9.4, 10.1, 10.7], "optB88-vdW": [0.28, 0.51, 8.7, 9.6, 10.2], "RPBE": [0.26, 0.34, 10.3, 10.9, 11.3], "bonds_at_the_saddle": "Al–H 2.14 Å", "log10_prefactor": 14.1}, {"step": "AlH2(acac)* → AlH2(acac)(g)", "times": "2", "rev-vdW-DF2": [1.41, 1.41, 3.0, 5.6, 7.4], "r²SCAN+rVV10": [1.91, 1.91, -2.3, 1.2, 3.6], "optB88-vdW": [1.37, 1.37, 3.5, 6.0, 7.7], "RPBE": [0.25, 0.25, 13.0, 13.1, 13.1], "log10_prefactor": 18.0}, {"step": "Cu* → Cu(s)", "reaction_energy_eV": {"rev-vdW-DF2": -0.81, "r²SCAN+rVV10": -0.97, "optB88-vdW": -0.76, "RPBE": -0.7}}]}, {"dose": "AlH3(N(CH3)3)", "sum": "2 AlH3(N(CH3)3)(g) → 2 AlH* + 2 N(CH3)3(g) + H2(g) + 2 H*", "steps": [{"step": "AlH3(N(CH3)3)(g) → AlH3(N(CH3)3)*", "times": "2", "rev-vdW-DF2": [-1.56, 0.0, 4.9, 4.9, 4.9], "r²SCAN+rVV10": [-2.0, 0.0, 4.9, 4.9, 4.9], "optB88-vdW": [-1.51, 0.0, 4.9, 4.9, 4.9], "RPBE": [-0.54, 0.0, 4.9, 4.9, 4.8]}, {"step": "AlH3(N(CH3)3)* → AlH2(N(CH3)3)* + H*", "times": "2", "rev-vdW-DF2": [-0.12, 0.08, 12.6, 12.7, 12.8], "r²SCAN+rVV10": [-0.16, 0.06, 12.9, 12.9, 12.9], "optB88-vdW": [-0.09, 0.11, 12.3, 12.5, 12.6], "RPBE": [-0.13, 0.12, 12.2, 12.4, 12.5], "bonds_at_the_saddle": "Al–H 2.02 Å", "log10_prefactor": 13.4}, {"step": "AlH2(N(CH3)3)* → AlH(N(CH3)3)* + H*", "times": "2", "rev-vdW-DF2": [-0.01, 0.13, 12.5, 12.6, 12.8], "r²SCAN+rVV10": [-0.03, 0.12, 12.6, 12.7, 12.8], "optB88-vdW": [0.03, 0.17, 12.0, 12.3, 12.4], "RPBE": [-0.07, 0.11, 12.6, 12.7, 12.9], "bonds_at_the_saddle": "Al–H 2.16 Å", "log10_prefactor": 13.7}, {"step": "AlH(N(CH3)3)* → AlH* + N(CH3)3*", "times": "2", "rev-vdW-DF2": [0.27, 0.66, 6.7, 7.9, 8.7], "r²SCAN+rVV10": [0.2, 0.73, 6.0, 7.3, 8.2], "optB88-vdW": [0.27, 0.64, 6.9, 8.1, 8.8], "RPBE": [0.56, 0.58, 7.5, 8.6, 9.3], "bonds_at_the_saddle": "Al–N 3.55 Å", "log10_prefactor": 13.7}, {"step": "N(CH3)3* → N(CH3)3(g)", "times": "2", "rev-vdW-DF2": [0.82, 0.82, 8.6, 9.9, 10.8], "r²SCAN+rVV10": [1.06, 1.06, 6.1, 7.9, 9.1], "optB88-vdW": [0.92, 0.92, 7.6, 9.1, 10.1], "RPBE": [-0.18, 0.0, 13.0, 13.1, 13.1], "log10_prefactor": 17.2}, {"step": "2 H* → H2*", "rev-vdW-DF2": [0.37, 0.91, 4.5, 6.2, 7.4], "r²SCAN+rVV10": [0.67, 1.01, 3.6, 5.4, 6.7], "optB88-vdW": [0.27, 0.94, 4.3, 6.0, 7.2], "RPBE": [0.19, 0.94, 4.3, 6.0, 7.2], "bonds_at_the_saddle": "H–H 1.00 Å", "log10_prefactor": 14.2}, {"step": "H2* → H2(g)", "rev-vdW-DF2": [0.04, 0.04, 11.2, 11.1, 11.0], "r²SCAN+rVV10": [0.05, 0.05, 11.1, 11.1, 11.0], "optB88-vdW": [0.05, 0.05, 11.1, 11.0, 11.0], "RPBE": [-0.02, 0.0, 11.9, 11.6, 11.5], "log10_prefactor": 11.4}]}]}, "competing_reactions": {"fastest_steps_of_each_reactant_and_ligand": {"Cu(acac)2*": [{"step": "Cu(acac)2* → Cu(acac)* + acac*", "values": "as above"}, {"step": "Cu(acac)2* + H* → Cu(acac)* + Hacac*", "note": "Its top is the highest of several saddles.", "rev-vdW-DF2": [-0.14, 0.66, 5.8, 7.0, 7.9], "r²SCAN+rVV10": [0.23, 0.85, 3.8, 5.3, 6.4], "optB88-vdW": [-0.08, 0.69, 5.5, 6.7, 7.6], "RPBE": [-0.96, 0.73, 5.1, 6.4, 7.4], "bonds_at_the_saddle": "Cu–O 2.03 Å, O–H 1.48 Å", "log10_prefactor": 12.8}, {"step": "Cu(acac)2* → Cu(acac)2(g)", "rev-vdW-DF2": [1.55, 1.55, 1.6, 4.4, 6.4], "r²SCAN+rVV10": [2.0, 2.0, -3.2, 0.4, 2.9], "optB88-vdW": [1.8, 1.8, -1.0, 2.2, 4.5], "RPBE": [-0.94, 0.0, 13.0, 13.1, 13.1], "log10_prefactor": 18.0}], "AlH3(N(CH3)3)*": [{"step": "AlH3(N(CH3)3)* → AlH2(N(CH3)3)* + H*", "values": "as above"}, {"step": "AlH3(N(CH3)3)* → AlH3* + N(CH3)3*", "rev-vdW-DF2": [0.35, 0.74, 6.1, 7.4, 8.3], "r²SCAN+rVV10": [0.26, 0.79, 5.6, 7.0, 8.0], "optB88-vdW": [0.35, 0.73, 6.3, 7.5, 8.4], "RPBE": [0.61, 0.62, 7.0, 8.1, 9.0], "bonds_at_the_saddle": "Al–N 3.51 Å", "log10_prefactor": 13.9}, {"step": "AlH3(N(CH3)3)* → AlH3(N(CH3)3)(g)", "rev-vdW-DF2": [1.56, 1.56, 1.0, 3.7, 5.6], "r²SCAN+rVV10": [2.0, 2.0, -3.7, -0.2, 2.3], "optB88-vdW": [1.51, 1.51, 1.4, 4.1, 5.9], "RPBE": [0.54, 0.54, 11.7, 12.6, 13.1], "log10_prefactor": 17.4}], "acac*": [{"step": "acac* → CH3C(O)CHC(CH2)O* + H*", "rev-vdW-DF2": [0.44, 1.16, 1.4, 3.2, 4.5], "r²SCAN+rVV10": [0.18, 1.05, 2.5, 4.1, 5.3], "optB88-vdW": [0.57, 1.29, -0.1, 2.0, 3.5], "RPBE": [0.95, 1.57, -3.0, -0.4, 1.4], "bonds_at_the_saddle": "C–H 1.68 Å", "log10_prefactor": 13.4}, {"step": "acac* → CH3C(CH)O* + CH3CO*", "rev-vdW-DF2": [1.1, 1.28, -0.8, 1.4, 3.1], "r²SCAN+rVV10": [1.03, 1.26, -0.6, 1.6, 3.2], "optB88-vdW": [1.2, 1.38, -1.9, 0.6, 2.3], "RPBE": [1.09, 1.5, -3.2, -0.5, 1.4], "bonds_at_the_saddle": "C–C 2.19 Å", "log10_prefactor": 12.7}], "N(CH3)3*": [{"step": "N(CH3)3* → N(CH3)3(g)", "values": "as above"}, {"step": "N(CH3)3* → CH3N(CH2)CH3* + H*", "rev-vdW-DF2": [0.75, 1.13, 3.2, 5.0, 6.3], "r²SCAN+rVV10": [0.75, 1.23, 2.1, 4.1, 5.5], "optB88-vdW": [0.81, 1.19, 2.5, 4.4, 5.8], "RPBE": [0.7, 0.98, 4.7, 6.3, 7.4], "bonds_at_the_saddle": "C–H 2.06 Å", "log10_prefactor": 14.9}]}, "the_precursor_alone": {"about": "One dose and purge of the precursor on the clean face at 400 °C, in rev-vdW-DF2's simulation.", "gases_given_off_less_taken_up_per_nm2": {"CH2CO(g)": 6.4, "Cu(acac)2(g)": -5.8, "Hacac(g)": 5.2, "H2O(g)": 2.4, "CH3CCH(g)": 2.2, "H2(g)": 0.94, "CO(g)": 0.016}, "left_on_each_nm2": {"CH3C(C)O*": 2.9, "CH2CC*": 1.2, "O*": 1.1, "CH3CC*": 0.085, "CH3C(CH)O*": 0.054}, "one_of_its_routes": "Cu(acac)2(g) → Cu(s) + 4/3 Hacac(g) + 2/3 CH3C(C)O* + 2/3 CH2CO(g)", "steps": [{"step": "Cu(acac)2(g) → Cu(acac)2*", "values": "as above"}, {"step": "Cu(acac)2* → Cu(acac)* + acac*", "values": "as above"}, {"step": "Cu(acac)* → Cu* + acac*", "values": "as above"}, {"step": "acac* → CH3C(O)CHC(CH2)O* + H*", "times": "2/3", "values": "as above"}, {"step": "CH3C(O)CHC(CH2)O* → CH3C(CH)O* + CH2CO*", "times": "2/3", "rev-vdW-DF2": [1.32, 1.32, 0.9, 3.3, 5.0], "r²SCAN+rVV10": [1.51, 1.53, -1.4, 1.4, 3.3], "optB88-vdW": [1.31, 1.31, 1.2, 3.5, 5.2], "RPBE": [0.72, 0.98, 4.5, 6.2, 7.5], "bonds_at_the_saddle": "C–C 2.54 Å", "log10_prefactor": 14.9}, {"step": "CH3C(CH)O* → CH3C(C)O* + H*", "times": "2/3", "rev-vdW-DF2": [0.83, 1.45, -0.7, 1.8, 3.5], "r²SCAN+rVV10": [0.8, 1.48, -1.0, 1.5, 3.3], "optB88-vdW": [0.87, 1.5, -1.2, 1.3, 3.1], "RPBE": [0.86, 1.53, -1.5, 1.1, 2.9], "bonds_at_the_saddle": "C–H 1.86 Å", "log10_prefactor": 14.5}, {"step": "acac* + H* → Hacac*", "times": "4/3", "rev-vdW-DF2": [-0.1, 0.94, 4.2, 5.8, 7.0], "r²SCAN+rVV10": [0.28, 1.18, 1.6, 3.7, 5.2], "optB88-vdW": [-0.1, 0.99, 3.6, 5.4, 6.6], "RPBE": [-0.41, 1.01, 3.3, 5.1, 6.4], "bonds_at_the_saddle": "O–H 1.42 Å", "log10_prefactor": 14.1}, {"step": "Hacac* → Hacac(g)", "times": "4/3", "rev-vdW-DF2": [0.58, 0.58, 10.8, 11.7, 12.3], "r²SCAN+rVV10": [0.81, 0.81, 8.3, 9.7, 10.6], "optB88-vdW": [0.73, 0.73, 9.2, 10.4, 11.2], "RPBE": [-0.42, 0.0, 13.0, 13.1, 13.1], "log10_prefactor": 16.8}, {"step": "CH2CO* → CH2CO(g)", "times": "2/3", "rev-vdW-DF2": [0.39, 0.39, 12.1, 12.6, 13.0], "r²SCAN+rVV10": [0.55, 0.55, 10.4, 11.2, 11.8], "optB88-vdW": [0.42, 0.42, 11.7, 12.3, 12.7], "RPBE": [-0.16, 0.0, 13.0, 13.1, 13.1], "log10_prefactor": 16.0}, {"step": "Cu* → Cu(s)", "values": "as above"}]}, "by_thermodynamics": {"about": "Each reactant's most favourable overall reaction by itself or with the film, whatever its rate, among the calculated solids and this network's gases, by rev-vdW-DF2's free energy at 300 °C.", "Cu(acac)2": {"reaction": "Cu(acac)2(g) → Cu(s) + 9/2 C(s) + 2 CO2(g) + 7/2 CH4(g)", "electronic energy, and free energy at 200, 300 and 400 °C with each gas at 1 bar, in eV": {"rev-vdW-DF2": [-3.47, -6.43, -6.98, -7.52], "r²SCAN+rVV10": [-3.21, -6.17, -6.73, -7.27], "optB88-vdW": [-3.44, -6.4, -6.96, -7.5], "RPBE": [-3.61, -6.57, -7.13, -7.67]}, "agreement": "The functionals agree on the sign at 300 °C, where they differ by up to 0.40 eV, or 6% of its mean size."}, "AlH3(N(CH3)3)": {"reaction": "AlH3(N(CH3)3)(g) → AlN(s) + 3 CH4(g)", "electronic energy, and free energy at 200, 300 and 400 °C with each gas at 1 bar, in eV": {"rev-vdW-DF2": [-4.87, -5.97, -6.21, -6.44], "r²SCAN+rVV10": [-5.29, -6.39, -6.63, -6.86], "optB88-vdW": [-4.94, -6.04, -6.27, -6.5], "RPBE": [-4.98, -6.09, -6.32, -6.55]}, "agreement": "The functionals agree on the sign at 300 °C, where they differ by up to 0.42 eV, or 7% of its mean size."}}, "decomposition_in_the_gas": {"method": "Single points in Gaussian bases in our DFT code, on PBE0-D3(BJ) structures, for the single steps that a search with the learned potential OrbMol-v2 found likeliest. Saddles have transition-state theory's rates, and bonds that break without one a ceiling, from rejoining at every collision. The rates are for 10 Pa of the vapour in 100 Pa of N2, and are forward ones alone, so less is lost where the products rejoin. Surfaces, chains and routes of several steps aren't counted, and can be far faster. Against 5 measured rates of silanes' and aluminium alkyls' eliminations at high pressure, the rates were off by a mean factor of 18.1 in ωB97M-V, 19.8 in PBE0-D3(BJ) and 86.0 in r²SCAN-D4. As free-energy barriers, in ωB97M-V, 8 differences between them of over 0.2 eV (0.68 on average) were 29% off, and 100% had the right sign. So ωB97M-V missed our pass mark (tenfold, with differences under 50% off and 85% right in sign). No transition metal's rate was checked, nor the slowing at low pressure. These rates aren't in the simulation.", "Cu(acac)2": {"fastest_at_400_°C": "Cu(acac)2 → Cu(acac) + acac", "log10 of a ceiling on the calculated channels' forward rate per second at 200, 300 and 400 °C": {"ωB97M-V": [-11.2, -6.0, -2.1], "PBE0-D3(BJ)": [-11.6, -6.8, -3.0], "r²SCAN-D4": [-8.2, -4.2, -1.4], "ωB97M(2)": [-9.2, -4.1, -0.4]}}, "AlH3(N(CH3)3)": {"fastest_at_400_°C": "AlH3(N(CH3)3) → AlH3 + N(CH3)3", "log10 of a ceiling on the calculated channels' forward rate per second at 200, 300 and 400 °C": {"ωB97M-V": [2.3, 4.2, 5.3], "PBE0-D3(BJ)": [2.3, 4.2, 5.3], "r²SCAN-D4": [2.0, 4.1, 5.2], "ωB97M(2)": [2.2, 4.2, 5.3], "CCSD(T)": [2.1, 4.1, 5.3]}}}}, "simulated_growth": {"about": "Simulated every 25 °C. Growth is the metal's atoms a nm² in the last cycle, and counts from 0.15. It's unlimited, as in chemical vapour deposition, if it's over 30 or if a dose of the precursor by itself still deposits over a quarter as much after 200 to 1,900 s of it, on the shared steps, which lack any traps or routes that this cycle's add. That deposit may then still be changing, by tenfold or more. What one reactant deposits otherwise is named at about that share, and etching is a net loss of the metal. Such rates assume an endless supply of gas. Self-limited growth needn't be saturated, since the cycle may clear the residues that stop a reactant by itself. A window is where growth is self-limited, the metal's share of the deposit is within 9 at.% of the film's, the precursor doesn't go on depositing with its residues, and no foreign solid is named. One is named only if it's favoured at the end of every dose (in unlimited growth, of the precursor's), among the elements and the incomplete set of compounds, nearly all binary, that were calculated. The face also has to hold over one atom a nm² of each of its foreign elements, even if only in whole ligands, so a solid may be favoured within a window too. Of several, the one that gains most for each of its atoms is named, though another may be more stable. All four functionals put every checked deposition from a halide, a carbonyl or RuO4 too far uphill, by about half of its enthalpy's mean size, so a lack of growth, or etching, may be false even where they agree.", "doubt": "As the precursor lands, a ligand already lets go of much of its hold on the metal, so its binding includes that, and its first barriers aren't those of the whole molecule. Whether a search finds such a form is partly chance, and can make similar precursors' binding differ by over 2 eV. The precursor's carbon has no sink in the model's main runs, so any that stays shuts the face, and limits the growth by assumption. A lack of deposition by the precursor alone, or a window's upper end, is therefore no sign that it's stable. In the other limit, if its carbon can also become graphite with no barrier, which may be too easy, the precursor alone first goes on depositing at 450 °C in rev-vdW-DF2. Only bare C atoms and chains become graphite, so any other fragments can jam the face, and delay that by over 100 K.", "rev-vdW-DF2": {"outcomes": {"50 to 100 °C": "the cycles deposit an excess of the co-reactant's metal, off the film's composition, with solid CuAl favoured; the co-reactant by itself, from the clean face, goes on depositing its own metal", "125 to 175 °C": "the cycles deposit an excess of the co-reactant's metal, off the film's composition, with solid Cu9Al4 favoured; the co-reactant by itself, from the clean face, goes on depositing its own metal", "200 °C": "the cycles deposit an excess of the co-reactant's metal, off the film's composition, with solid CuAl favoured; the co-reactant by itself, from the clean face, goes on depositing its own metal", "225 to 650 °C": "the cycles deposit an excess of the co-reactant's metal, off the film's composition, with solid Cu9Al4 favoured; the co-reactant by itself, from the clean face, goes on depositing its own metal"}, "°C": [100, 150, 200, 250, 300, 350, 400], "Cu in a cycle": [2.8, 3.2, 5.2, 6.0, 6.7, 7.2, 7.4], "Al in a cycle": [410000, 4100000, 13000000, 12000000, 12000000, 11000000, 11000000], "Cu from the precursor alone, with no sink for its carbon": [0, 0.023, 0, 0, 0, 0.013, 0], "Cu from the precursor alone, if its residues can form solids, and its carbon graphite, with no barrier": [0, 0.023, 0, 0, 0, 0.013, 0], "atoms from AlH3(N(CH3)3) alone, in one dose after a long exposure of the clean face": [410000, 4100000, 13000000, 12000000, 12000000, 11000000, 11000000], "C left in broken ligands by its first dose": [0.7, 4.1, 11, 17, 17, 14, 13]}, "r²SCAN+rVV10": {"outcomes": {"50 to 75 °C": "the cycles deposit an excess of the co-reactant's metal, off the film's composition, with solid Al2O3 favoured; the co-reactant by itself, from the clean face, goes on depositing its own metal", "100 to 650 °C": "the cycles deposit an excess of the co-reactant's metal, off the film's composition, with solid Cu9Al4 favoured; the co-reactant by itself, from the clean face, goes on depositing its own metal"}, "°C": [100, 150, 200, 250, 300, 350, 400], "Cu in a cycle": [3.8, 3.9, 3.9, 4.6, 6.3, 6.8, 6.9], "Al in a cycle": [110000, 1500000, 11000000, 12000000, 12000000, 11000000, 11000000], "Cu from the precursor alone, with no sink for its carbon": [0, 0, 0.015, 0, 0, 0, 0.0055], "Cu from the precursor alone, if its residues can form solids, and its carbon graphite, with no barrier": [0, 0, 0.015, 0, 0, 0, 0.0079], "atoms from AlH3(N(CH3)3) alone, in one dose after a long exposure of the clean face": [110000, 1500000, 11000000, 12000000, 12000000, 11000000, 11000000], "C left in broken ligands by its first dose": [6.8, 13, 16, 13, 17, 17, 16]}, "optB88-vdW": {"outcomes": {"50 to 475 °C": "the cycles deposit an excess of the co-reactant's metal, off the film's composition, with solid CuAl favoured; the co-reactant by itself, from the clean face, goes on depositing its own metal", "500 to 650 °C": "the cycles deposit an excess of the co-reactant's metal, off the film's composition, with solid Cu9Al4 favoured; the co-reactant by itself, from the clean face, goes on depositing its own metal"}, "°C": [100, 150, 200, 250, 300, 350, 400], "Cu in a cycle": [4.2, 3.4, 4.2, 5.9, 6.6, 7.1, 7.2], "Al in a cycle": [83000, 660000, 3700000, 10000000, 12000000, 11000000, 11000000], "Cu from the precursor alone, with no sink for its carbon": [0, 0.022, 0, 0, 0, 0.019, 0.014], "Cu from the precursor alone, if its residues can form solids, and its carbon graphite, with no barrier": [0, 0.022, 0, 0, 0, 0.022, 0.019], "atoms from AlH3(N(CH3)3) alone, in one dose after a long exposure of the clean face": [83000, 660000, 3700000, 10000000, 12000000, 11000000, 11000000], "C left in broken ligands by its first dose": [0.034, 0.45, 4.9, 16, 17, 15, 12]}, "RPBE": {"outcomes": {"50 to 650 °C": "the cycles deposit an excess of the co-reactant's metal, with solid Cu9Al4 favoured; the co-reactant by itself, from the clean face, goes on depositing its own metal"}, "°C": [100, 150, 200, 250, 300, 350, 400], "Cu in a cycle": [0, 0, 0, 0, 0, 0, 0], "Al in a cycle": [9200, 61000, 290000, 830000, 1500000, 1700000, 1400000], "Cu from the precursor alone, with no sink for its carbon": [0, 0, 0, 0, 0, 0, 0], "Cu from the precursor alone, if its residues can form solids, and its carbon graphite, with no barrier": [0, 0, 0, 0, 0, 0, 0], "atoms from AlH3(N(CH3)3) alone, in one dose after a long exposure of the clean face": [9200, 61000, 290000, 830000, 1500000, 1700000, 1400000], "C left in broken ligands by its first dose": [0, 0, 0, 0, 0, 0, 0]}, "rev-vdW-DF2, if every adsorbate crowds every other": {"50 to 400 °C": "no growth of Cu, with solid Cu9Al4 favoured", "425 to 650 °C": "no growth of Cu, with solid Cu9Al4 favoured; the co-reactant by itself, from the clean face, goes on depositing its own metal"}}, "one_simulated_cycle": {"about": "Cycle 3 of rev-vdW-DF2's simulation at 50 °C, on each nm². Only the largest amounts are given.", "doses": [{"dose": "Cu(acac)2", "gases_given_off_less_taken_up": {"Cu(acac)2(g)": -3.5, "AlH2(acac)(g)": 1.8}, "left_after_its_purge": {"Al*": 13, "acac*": 2.9, "Al(acac)*": 2.4}}, {"dose": "AlH3(N(CH3)3)", "gases_given_off_less_taken_up": {"H2(g)": 25000, "AlH3(N(CH3)3)(g)": -16000, "N(CH3)3(g)": 16000, "Hacac(g)": 2.7, "AlH2(acac)(g)": 2.6}, "left_after_its_purge": {"Al*": 13, "AlH*": 2.4, "H*": 1.3}}]}, "simulated_window_up_to_400_°C": {"rev-vdW-DF2": "none", "r²SCAN+rVV10": "none", "optB88-vdW": "none", "RPBE": "none", "agreement": "No functional has one.", "rev-vdW-DF2, if every adsorbate crowds every other": "none"}}